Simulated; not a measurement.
{"formula": "YAgZnF6", "space_group": "P-31c", "property": "Seebeck coefficient against doping and temperature", "of": {"carriers": "electrons"}, "method": {"name": "Boltzmann equation at a constant relaxation time, on r²SCAN's bands with spin–orbit coupling", "program": "The DFT code and BoltzTraP2 26.3.1", "known_error": "In our only tests with gaps over 1 eV in r²SCAN, on three oxides and TiCoSb, whose gaps reach 2.2 eV, it fell short of all 14 measured coefficients, typically by a third. Our checks add no k-points between the lines that a note describes, so a value can occasionally be off by several times what they show, above all where many bands cross near an edge, as in a supercell."}, "notes": ["Each mass is that of one parabolic band with as many electrons and the same conductivity or Seebeck coefficient.", "The values without an axis are for grains of all orientations side by side.", "While one sign of carrier conducts, the coefficient depends on how the relaxation time changes with energy, and not on its length. The second set of values has scattering in proportion to the density of states, which in doped crystals missed measurements by more, nearly always falling short, and sometimes had the wrong sign.", "The highest power factor is sought among the dopings of 10¹⁷ to 10²¹ per cm³ that give the coefficient the carriers' own sign, and leave the Fermi level within 0.5 eV of the gap.", "Doping only moves the Fermi level in the static crystal's bands, which is crude at 10²¹ per cm³. Phonon drag and polarons are left out, and whether the crystal can be so doped or so heated isn't calculated.", "The remaining notes are on the crystal's structure and ground state.", "r²SCAN puts Cu's and Ag's filled d levels too high, so such a compound's gap is typically 1 to 2 eV too narrow, and can close."], "structure": {"cell": {"a": 5.696, "c": 9.61}, "sites": [["Ag", "2b", 0, 0, 0], ["Y", "2c", "1/3", "2/3", 0.25], ["Zn", "2d", "2/3", "1/3", 0.25], ["F", "12i", 0.0195, 0.3768, 0.637]], "relaxed_in": "r²SCAN", "starting_structure": "a calculated one from the Alexandria database"}, "values": {"net_doping_per_cm3": [1e+18, 1e+19, 1e+20, 1e+21], "seebeck_coefficient_microvolt_per_K": {"300 K": [-418, -226, -75, null], "600 K": [-508, -312, -135, null], "900 K": [-562, -364, -178, null]}, "seebeck_coefficient_with_scattering_by_density_of_states_microvolt_per_K": {"300 K": [-374, -186, null, null], "600 K": [-462, -268, -99, null], "900 K": [-514, -318, -137, null]}, "seebeck_coefficient_by_axis_microvolt_per_K": {"a": {"300 K": [-418, -226, -76, null], "600 K": [-508, -312, -135, null], "900 K": [-561, -364, -178, null]}, "c": {"300 K": [null, null, null, null], "600 K": [-508, -312, -135, null], "900 K": [-562, -365, -179, null]}}, "conductivity_over_relaxation_time_1e18_per_ohm_m_s": {"300 K": [0.05, 0.5, 4.9, null], "600 K": [0.049, 0.49, 4.8, null], "900 K": [0.048, 0.48, 4.7, null]}, "conductivity_over_relaxation_time_by_axis_1e18_per_ohm_m_s": {"a": {"300 K": [0.051, 0.51, 4.9, null], "600 K": [0.05, 0.5, 4.9, null], "900 K": [0.049, 0.49, 4.8, null]}, "c": {"300 K": [null, null, 4.7, null], "600 K": [0.047, 0.47, 4.7, null], "900 K": [0.047, 0.47, 4.6, null]}}, "fermi_level_above_the_conduction_band_bottom_eV": {"300 K": [-0.06, 0.01, 0.13, null], "600 K": [-0.17, -0.05, 0.12, null], "900 K": [-0.31, -0.13, 0.09, null]}, "conductivity_mass_in_electron_masses": {"300 K": [0.56, 0.57, 0.58, null], "600 K": [0.58, 0.58, 0.59, null], "900 K": [0.59, 0.59, 0.6, null]}, "seebeck_mass_in_electron_masses": {"300 K": [0.56, 0.56, 0.56, null], "600 K": [0.56, 0.56, 0.57, null], "900 K": [0.57, 0.57, 0.57, null]}, "highest_power_factor_over_relaxation_time_1e10_W_per_m_K2_s": {"300 K": 3.1, "600 K": null, "900 K": null}, "doping_at_that_power_factor_per_cm3": {"300 K": 4e+19, "600 K": null, "900 K": null}, "seebeck_coefficient_at_that_power_factor_microvolt_per_K": {"300 K": -131, "600 K": null, "900 K": null}, "gap_of_these_bands_eV": 2.94}, "ground_state": {"method": "r²SCAN", "program": "dft", "energy_above_hull_meV_per_atom": 118, "magnetic_order": "none"}, "notes_on_the_results": {"notes": ["The bands have a gap of 2.94 eV, against a gap of 3.03 eV without spin–orbit coupling.", "Within 0.3 eV of their bottom, the conduction bands have minima at Γ (one valley).", "The sums count the calculated bands' states within 1.2 eV of the band edges, with BoltzTraP2's limit on the Fermi function's argument (fd._FD_XMAX) set to 60. For the second set, our script finds the mean squared velocity at each energy in bins of 0.005 meV, on up to eight randomly shifted k-meshes.", "BoltzTraP2 interpolated the bands from 150 k-points that symmetry leaves distinct, and misses further points near the edges by about 1 meV. The crystal's lattice planes lie up to 9.6 Å apart, so each k-point near a band edge was put on a line of 16 across the zone, at right angles to those planes. As a check, the sums were repeated with lines of half as many, and with a Fourier series that is smoother from one line to the next, each time with other random shifts. That changes the given tables of Seebeck coefficients and conductivities by 5% or less, with a coefficient's size taken as at least 86 μV/K and at most 500. Any that it changes by over 5%, or doesn't give, is null, as is an axis's coefficient wherever its conductivity is. So is any mass or power factor that rests on one, or itself changes by over 10%, or whose best doping isn't settled.", "A Seebeck coefficient is also null where the Fermi level would lie over 0.5 eV beyond the gap, which wasn't calculated."]}, "run_times": {"this_property": ["r²SCAN+SOC single point with band energies, 2 runs (18 atoms, 48 k-points): 10 s (bands at 28 k-points) and 18 s (bands at 48 k-points) on 16 vCPUs.", "r²SCAN+SOC single point with band energies (18 atoms, 48 k-points, bands at 112 k-points): 33 s on 16 vCPUs (Intel Xeon).", "BoltzTraP2, band interpolation and Boltzmann transport, 3 runs (18 atoms, 12 bands): from 11 s (150 irreducible k-points) to 16 s (78 irreducible k-points) on 4 vCPUs (AMD EPYC), summing to 38 s.", "BoltzTraP2, band interpolation and search for valleys (18 atoms, 12 bands, 44 irreducible k-points): 4 s on 4 vCPUs (Intel Xeon).", "Together these used 19 vCPU-minutes."]}}